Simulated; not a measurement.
{"formula": "BaCaMgP2", "space_group": "Cmc2_1", "property": "Seebeck coefficient against doping and temperature", "of": {"carriers": "electrons"}, "method": {"name": "Boltzmann equation at a constant relaxation time, on r²SCAN's bands with spin–orbit coupling and without rVV10", "program": "The DFT code and BoltzTraP2 26.3.1", "known_error": "In our only tests with gaps over 1 eV in r²SCAN, on three oxides and TiCoSb, whose gaps reach 2.2 eV, it fell short of all 14 measured coefficients, typically by a third. Our checks add no k-points between the lines that a note describes, so a value can occasionally be off by several times what they show, above all where many bands cross near an edge, as in a supercell."}, "notes": ["Each mass is that of one parabolic band with as many electrons and the same conductivity or Seebeck coefficient.", "The values without an axis are for grains of all orientations side by side.", "While one sign of carrier conducts, the coefficient depends on how the relaxation time changes with energy, and not on its length. The second set of values has scattering in proportion to the density of states, which in doped crystals missed measurements by more, nearly always falling short, and sometimes had the wrong sign.", "Doping only moves the Fermi level in the static crystal's bands, which is crude at 10²¹ per cm³. Phonon drag and polarons are left out, and whether the crystal can be so doped or so heated isn't calculated."], "caution": "The crystal's structure or ground state is in some doubt; see the notes after the results.", "structure": {"cell": {"a": 4.34, "b": 17.305, "c": 6.976}, "sites": [["Ba", "4a", 0, 0.1988, 0], ["Ca", "4a", 0, 0.0271, 0.2953], ["Mg", "4a", 0, 0.4078, 0.131], ["P", "4a", 0, 0.1617, 0.5381], ["P", "4a", 0, 0.4469, 0.5028]], "relaxed_in": "r²SCAN+rVV10", "starting_structure": "a calculated one from the Open Quantum Materials Database"}, "values": {"net_doping_per_cm3": [1e+18, 1e+19, 1e+20, 1e+21], "seebeck_coefficient_microvolt_per_K": {"300 K": [-402, -212, -70, -33], "600 K": [-498, -303, -135, -63], "900 K": [-561, -371, -194, -92]}, "seebeck_coefficient_with_scattering_by_density_of_states_microvolt_per_K": {"300 K": [-353, -166, -37, -14], "600 K": [-439, -244, -74, -4], "900 K": [-487, -294, -110, -6]}, "seebeck_coefficient_by_axis_microvolt_per_K": {"a": {"300 K": [-402, -212, -71, -32], "600 K": [-499, -304, -135, -61], "900 K": [-565, -371, -192, -87]}, "b": {"300 K": [-401, -210, -66, 29], "600 K": [-489, -293, -116, null], "900 K": [-534, -341, -154, null]}, "c": {"300 K": [-400, -210, -69, -45], "600 K": [-501, -307, -146, -83], "900 K": [-564, -392, -222, -118]}}, "conductivity_over_relaxation_time_1e18_per_ohm_m_s": {"300 K": [0.072, 0.71, 6.5, 38], "600 K": [0.067, 0.66, 6.0, 37], "900 K": [0.06, 0.59, 5.4, 36]}, "conductivity_over_relaxation_time_by_axis_1e18_per_ohm_m_s": {"a": {"300 K": [0.15, 1.5, 14, 78], "600 K": [0.14, 1.4, 13, 76], "900 K": [0.12, 1.2, 11, 73]}, "b": {"300 K": [0.029, 0.29, 2.5, 5.4], "600 K": [0.026, 0.26, 2.3, 5.6], "900 K": [0.022, 0.21, 1.8, 5.6]}, "c": {"300 K": [0.038, 0.38, 3.3, 31], "600 K": [0.035, 0.35, 3.2, 30], "900 K": [0.033, 0.33, 3.1, 29]}}, "undoped_seebeck_coefficient_microvolt_per_K": {"600 K": -239, "900 K": -196}, "undoped_seebeck_coefficient_with_scattering_by_density_of_states_microvolt_per_K": {"600 K": -525, "900 K": -397}, "undoped_seebeck_coefficient_by_axis_microvolt_per_K": {"a": {"600 K": -795, "900 K": -565}, "b": {"600 K": -342, "900 K": -273}, "c": {"600 K": 510, "900 K": 326}}, "undoped_conductivity_over_relaxation_time_1e18_per_ohm_m_s": {"600 K": 0.00013, "900 K": 0.0075}, "undoped_conductivity_over_relaxation_time_by_axis_1e18_per_ohm_m_s": {"a": {"600 K": 0.00019, "900 K": 0.011}, "b": {"600 K": 4.6e-05, "900 K": 0.0025}, "c": {"600 K": 0.00014, "900 K": 0.0085}}, "undoped_carriers_of_each_sign_per_cm3": {"600 K": 1200000000000000.0, "900 K": 8e+16}, "fermi_level_above_the_conduction_band_bottom_eV": {"300 K": [-0.06, 0.01, 0.15, 0.43], "600 K": [-0.17, -0.04, 0.12, 0.42], "900 K": [-0.31, -0.13, 0.08, 0.4]}, "conductivity_mass_in_electron_masses": {"300 K": [0.39, 0.39, 0.44, 0.74], "600 K": [0.42, 0.43, 0.47, 0.76], "900 K": [0.48, 0.48, 0.52, 0.78]}, "seebeck_mass_in_electron_masses": {"300 K": [0.49, 0.49, 0.52, 1.1], "600 K": [0.52, 0.52, 0.57, 1.1], "900 K": [0.59, 0.6, 0.65, 1.1]}, "highest_power_factor_over_relaxation_time_1e10_W_per_m_K2_s": {"300 K": 4.6, "600 K": 15, "900 K": 30}, "doping_at_that_power_factor_per_cm3": {"300 K": 7e+20, "600 K": 8e+20, "900 K": 1e+21}, "seebeck_coefficient_at_that_power_factor_microvolt_per_K": {"300 K": -40, "600 K": -68, "900 K": -92}, "with_a_coefficient_of_at_least_100_microvolt_per_K": {"highest_power_factor_over_relaxation_time_1e10_W_per_m_K2_s": {"300 K": 3.7, "600 K": 12, "900 K": 30}, "doping_at_that_power_factor_per_cm3": {"300 K": 3e+19, "600 K": 2e+20, "900 K": 8e+20}, "seebeck_coefficient_at_that_power_factor_microvolt_per_K": {"300 K": -132, "600 K": -101, "900 K": -101}}, "gap_of_these_bands_eV": 1.07}, "ground_state": {"method": "r²SCAN+rVV10", "program": "dft", "energy_above_hull_meV_per_atom": 0, "magnetic_order": "none"}, "notes_on_the_results": {"notes": ["The bands have a gap of 1.07 eV, against a gap of 1.07 eV without spin–orbit coupling.", "Within 0.3 eV of their bottom, the conduction bands have minima at the zone-boundary point k = (0, 1, 0) (one valley). Here k is in the reciprocal axes of the conventional cell. Valleys with a barrier of under 15 meV between them count as one. Where two bands cross, the interpolation can make the crossing look like a valley.", "The sums count the calculated bands' states within 1.2 eV of the band edges, with BoltzTraP2's limit on the Fermi function's argument (fd._FD_XMAX) set to 60. For the second set, our script finds the mean squared velocity at each energy in bins of 0.005 meV, on up to eight randomly shifted k-meshes.", "BoltzTraP2 interpolated the bands from 375 k-points that symmetry leaves distinct, and misses further points near the edges by about 1 meV. The crystal's lattice planes lie up to 8.7 Å apart, so each k-point near a band edge was put on a line of 12 across the zone, at right angles to those planes. As a check, the sums were repeated with lines of half as many, and with a Fourier series that is smoother from one line to the next, each time with other random shifts. That changes the given tables of Seebeck coefficients and conductivities by 4% or less, with a coefficient's size taken as at least 86 μV/K and at most 500. Any that it changes by over 5%, or doesn't give, is null, as is an axis's coefficient wherever its conductivity is. So is any mass or power factor that rests on one, or itself changes by over 10%, or whose best doping isn't settled.", "The undoped values hang on the gap, and the coefficient above all on the assumption that electrons and holes have the same relaxation time. At 600 and 900 K they hold only for a perfect crystal, since a real one's defects can outnumber so few carriers. At 300 K so few carriers cross the gap that they aren't given.", "The highest power factor is sought among the dopings of 10¹⁷ to 10²¹ per cm³ that give the coefficient the carriers' own sign, and leave the Fermi level within 0.5 eV of the gap. At 900 K it is still rising at one of those limits. At 300, 600 and 900 K its coefficient is under 100 μV/K in size, so the carriers' own conduction of heat would leave a poor thermoelectric.", "The remaining notes are on the crystal's structure and ground state.", "At its size, the gap in r²SCAN+rVV10 is typically 20 to 40% too narrow, by our tests, and can be under half the real one."]}, "run_times": {"this_property": ["r²SCAN single point, 2 runs (10 atoms): 8 s (40 k-points) and 17 s (162 k-points) on 4 vCPUs (AMD EPYC).", "r²SCAN single point with band energies, 2 runs (10 atoms, 40 k-points): 10 s (bands at 8 k-points) and 21 s (bands at 63 k-points) on 4 vCPUs (AMD EPYC).", "r²SCAN+SOC single point with band energies, 3 runs (10 atoms, 40 k-points): from 18 s (bands at 40 k-points) to 34 s (bands at 94 k-points) on 16 vCPUs (AMD EPYC), summing to 86 s.", "r²SCAN+SOC single point with band energies (10 atoms, 40 k-points, bands at 182 k-points): 50 s on 16 vCPUs (Intel Xeon).", "BoltzTraP2, band interpolation and Boltzmann transport, 3 runs (10 atoms, 18 bands): from 19 s (264 irreducible k-points) to 21 s (375 irreducible k-points) on 4 vCPUs (AMD EPYC), summing to 61 s.", "BoltzTraP2, band interpolation and search for valleys (10 atoms, 18 bands, 199 irreducible k-points): 3 s on 4 vCPUs (AMD EPYC).", "Together these used 44 vCPU-minutes."]}}